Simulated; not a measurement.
{"formula": "SrFe6Ge6", "space_group": "P6/mmm", "property": "relaxed structure and formation energy", "method": {"name": "r²SCAN", "program": "dft", "known_error": "On magnetic metals in our tests, it missed measured formation enthalpies by 0.08 eV per atom and volumes by 2% on average. Its competing phases and elements may have used any of our builds. Put on one zero, their energies agreed within 0.13 meV per atom in nine of ten, but about one magnetic run in fifty ended in another state."}, "notes": ["A learned potential took the relaxation's first steps, and DFT finished it. No distortion of lower symmetry was looked for, except any that an order of spins or orbitals brings, so the crystal may be unstable against one.", "The hull is built from a list of measured and predicted phases of these elements, in the same method. Most of those were relaxed by a learned potential and then loosely by DFT, which in a few left the potential's cell as it was.", "In our tests the cohesive energies of 22 transition metals missed by 0.4 eV per atom on average, and a compound carries its elements' errors in proportion.", "The states at the Fermi level are averaged over about 0.1 eV.", "A label such as Ge1 counts that element's sites, in the structure's order.", "Our list of phases has no other structure of this formula, so none was compared.", "r²SCAN puts the magnetic metals Cr, Fe and Co too low in energy beside many of their compounds, so one that has been made can seem unstable, most of all where that element is among its competing phases. In our tests, the formation energies of CoSb, Co₂P, Zr₂Co, HfCo₂, FeGe, FeSi and Cr₃Si lay about 0.1 to 0.2 eV per atom above measured ones, but those of Pt's alloys with Cr or Fe (CrPt₃, FePt, FePt₃ and Fe₃Pt) lay about as far below.", "r²SCAN can give a metal moments that are too large, or that the real one lacks, and can choose the wrong order."], "values": {"formation_energy_eV_per_atom": -0.076, "energy_above_hull_meV_per_atom": 102, "cohesive_energy_eV_per_atom": 4.16, "band_gap_eV": 0.0, "states_at_fermi_level_per_eV_per_atom": 0.26, "unenhanced_sommerfeld_coefficient_mJ_per_K2_per_mol_of_atoms": 0.61, "density_g_per_cm3": 7.44, "volume_Å3_per_atom": 14.73, "magnetic_order": "antiferromagnetic", "kind_of_order_is_decided_in_this_method": true, "net_moment_μB_per_formula_unit": 0.0, "dimensions_of_bonding": 3, "is_polar": false, "nearest_neighbours_Å": {"Ge–Ge": 2.47, "Fe–Ge": 2.53, "Sr–Ge": 2.88}, "neighbours": {"Sr": "8 Ge (2 at 2.88 and 6 at 2.99 Å) and 12 Fe at 3.33 Å", "Fe": "6 Ge (2 at 2.53, 2 at 2.57 and 2 at 2.71 Å), 4 Fe at 2.59 Å and 2 Sr at 3.33 Å", "Ge1": "6 Fe at 2.57 Å, 3 Sr at 2.99 Å and 3 Ge at 2.99 Å", "Ge2": "6 Fe at 2.53 Å and 3 Ge at 2.99 Å", "Ge3": "1 Ge at 2.47 Å, 6 Fe at 2.71 Å and 1 Sr at 2.88 Å"}, "lowest_mixture_of_other_formulas": [{"formula": "Fe3Ge", "space_group": "Pm-3m", "share_of_atoms": 0.615, "formation_energy_eV_per_atom": -0.075, "structure_is_from": "the Materials Project"}, {"formula": "SrGe2", "space_group": "P-3m1", "share_of_atoms": 0.231, "formation_energy_eV_per_atom": -0.572, "structure_is_from": "the Materials Project"}, {"formula": "Ge", "share_of_atoms": 0.154}], "energy_above_that_mixture_meV_per_atom": 102}, "structure": {"cell": {"a": 5.181, "c": 8.24}, "sites": [["Sr", "1a", 0, 0, 0], ["Fe", "6i", 0.5, 0, 0.253], ["Ge", "2c", "1/3", "2/3", 0], ["Ge", "2d", "1/3", "2/3", 0.5], ["Ge", "2e", 0, 0, 0.3501]], "relaxed_in": "r²SCAN", "before_relaxation": {"source": "a guess, made by putting other elements into another crystal's structure, and relaxing or resizing it with learned potentials", "space_group": "P6/mmm", "cell": {"a": 5.182, "c": 8.297}, "sites": [["Sr", "1a", 0, 0, 0], ["Fe", "6i", 0.5, 0, 0.2532], ["Ge", "2c", "1/3", "2/3", 0], ["Ge", "2d", "1/3", "2/3", 0.5], ["Ge", "2e", 0, 0, 0.3508]]}}, "notes_on_the_results": {"notes": ["The formation energy is relative to fcc Sr (ferromagnetic in r²SCAN, unlike the real metal; the moments lower that metal by about 8 meV per Sr atom), ferromagnetic bcc Fe and diamond Ge.", "The relaxed crystal is itself among the listed phases, one built by analogy with a form of MgFe₆Ge₆."]}, "run_times": {"relaxation_and_ground_state": ["The learned potential PET-OMat, first guess at the structure, which DFT may not use (13 atoms): 8 s on 4 vCPUs (AMD EPYC).", "r²SCAN single point, 5 runs (13 atoms): from 12 s (320 k-points, light settings) to 29 s (320 k-points, spin-polarised, light settings) on 4 vCPUs (Intel Xeon), summing to 1.8 min.", "r²SCAN single point, 14 runs (spin-polarised): from 11 s (13 atoms, 8×8×8 k-mesh, light settings) to 98 s (26 atoms, 256 k-points, light settings) on 16 vCPUs (Intel Xeon), summing to 7.7 min.", "r²SCAN relaxation, 4 runs (13 atoms, spin-polarised): from 16 s (600 k-points, 5 steps) to 99 s (245 k-points, 7 steps) on 16 vCPUs (Intel Xeon), summing to 2.6 min.", "r²SCAN single point with band energies (13 atoms, 600 k-points, bands at 125 k-points, spin-polarised): 70 s on 16 vCPUs (Intel Xeon).", "Together these used 3.2 vCPU-hours."]}}